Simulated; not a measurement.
{"formula": "LaAgO3", "space_group": "Pbcm", "property": "effective masses", "method": {"name": "r²SCAN without spin–orbit coupling or phonons, as the bare bands' conductivity masses, averaged over each edge's carriers at 300 K", "program": "The DFT code and BoltzTraP2 26.3.1"}, "notes": ["A carrier's mass is the harmonic mean over directions.", "The distance to the next band is the least at one k-point, among the states within 0.1 eV of the edge.", "Coordinates of k are in the reciprocal axes of the conventional cell.", "The remaining notes are on the crystal's structure and ground state.", "In our tests on oxides and fluorides of Cu or Ag that is beyond divalent, the gap in r²SCAN was typically 45 to 65% narrower than HSE06's, which may itself be too wide."], "caution": "Some of these results are doubtful; see the notes after them.", "structure": {"cell": {"a": 4.018, "b": 13.094, "c": 5.7}, "sites": [["Ag", "4d", 0.0773, 0.1721, 0.25], ["La", "4d", 0.2623, 0.9182, 0.25], ["O", "4c", 0.8305, 0.25, 0], ["O", "8e", 0.255, 0.0796, 0.0068]], "relaxed_in": "r²SCAN", "starting_structure": "a calculated one from the Open Quantum Materials Database"}, "values": {"electron_mass_mₑ": 3.2, "electron_masses_by_direction_mₑ": {"along c": 1.5, "along a": 4.5, "along b": 21}, "electron_density_of_states_mass_mₑ": 7.9, "effective_density_of_conduction_states_at_300_K_per_cm3": 5.6e+20, "conduction_bottom_at": "near k = (0, 0, 0.32)", "distance_to_the_next_conduction_band_eV": 0.0, "hole_mass_mₑ": 2.3, "hole_masses_by_direction_mₑ": {"along c": 1.6, "along b": 1.8, "along a": 8.3}, "hole_density_of_states_mass_mₑ": 4.6, "effective_density_of_valence_states_at_300_K_per_cm3": 2.4e+20, "valence_top_at": "near k = (0, 0, 0.32)", "distance_to_the_next_valence_band_eV": 0.0}, "ground_state": {"method": "r²SCAN", "program": "dft", "energy_above_hull_meV_per_atom": 0, "magnetic_order": "none"}, "notes_on_the_results": {"notes": ["The gap of these bands, 1.55 eV, is well under HSE06's with spin–orbit coupling, 2.73, so their edges may be other states than the real ones, or have other shapes.", "The remaining notes are on the crystal's structure and ground state.", "Learned potentials relaxed some other structures of this formula and put them higher, and DFT didn't calculate them, so one may still be lower."], "on_the_method": {"known_error": "We have no test on bands as narrow as its electrons', whose masses depend strongly on the functional, and whose real carriers often hop as small polarons."}}, "run_times": {"this_property": ["r²SCAN single point with band energies, 6 runs (20 atoms, 32 k-points): from 12 s (bands at 45 k-points) to 51 s (bands at 320 k-points) on 16 vCPUs (AMD EPYC), summing to 3.0 min.", "r²SCAN single point with band energies (20 atoms, 32 k-points, bands at 1 k-point): 12 s on 4 vCPUs (AMD EPYC).", "BoltzTraP2, band interpolation and Boltzmann transport (20 atoms, 12 bands, 741 irreducible k-points): 25 s on 4 vCPUs (AMD EPYC).", "Together these used 50 vCPU-minutes."]}}